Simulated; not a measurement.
{"formula": "CuSnAs2", "space_group": "I-42d", "property": "optical response and colour of a metal", "method": {"name": "r²SCAN", "program": "dft", "known_error": "In our tests on 21 metals, its reflectance near 633 nm missed the measured one by 4 percentage points in the median, but by 19 to 28 in copper, TiN and AuAl₂, and in an earlier test by 38 in VN."}, "notes": ["The spectrum is that of independent particles, without local fields or spin–orbit coupling. The free electrons' damping isn't calculated, but taken as 0.1 eV. The transitions between bands are smeared by 0.1 eV, and their lifetimes, which would smooth peaks and dips, are left out.", "A reflectance is a flat surface's at normal incidence, and the colour is that of its mirror reflection in daylight. They and ε are means over polarisations. The film is free-standing and has that mean ε, and the sunlight is AM1.5G. The sphere is far smaller than the wavelength, and a value for a range is a mean over photon energy. The dip is the lowest clear local minimum from 390 to 750 nm, and its place is only rough.", "r²SCAN puts the filled d bands of Cu too high, so any transitions from them begin too low, in a true metal by some tenths of an eV.", "The lowest plasmon is taken as the first energy at which ε₁ rises through zero with an ε₂ under 2, or under 5 if that zero is sharp. The strongest peak of energy loss can lie far higher. Over 8 eV ε₁ often grazes zero, so the plasmon can be many eV wide, and another zero could have counted. Its energy hasn't been tested against measurement."], "values": {"unscreened_plasma_energy_of_free_electrons_eV": 4.2, "least_unscreened_plasma_energy_over_polarisations_eV": 4.14, "polarisation_of_plasmon_and_onset": "none, as they are those of the mean ε", "lowest_plasmon_eV": 15.48, "interband_onset_eV": null, "reflectance_percent": {"450 nm": 34, "550 nm": 29, "633 nm": 30, "650 nm": 31}, "permittivity_at_633_nm": {"ε1": 3.0, "ε2": 6.9}, "dip_in_reflectance": {"wavelength_nm": 590, "reflectance_percent": 29}, "interband_ε2": {"0.5 eV": 13, "0.75 eV": 9.7, "1 eV": 23, "1.25 eV": 12, "1.5 eV": 6.7, "2 eV": 6.6, "3 eV": 9.4, "5 eV": 9.3}, "colour_CIELAB": {"L*": 61, "a*": 2, "b*": -5, "C*": 6}, "sunlight_absorbed_by_an_opaque_piece_percent": 54, "daylight_through_a_10_nm_film_percent": 51, "width_of_hyperbolic_range_eV": 0.0, "absorption_of_a_small_sphere_in_water_um2_per_um3": {"400 to 700 nm": 15, "700 to 1350 nm": 13}, "mean_interband_ε2_from_800_to_2500_nm": 13}, "structure": {"cell": {"a": 5.748, "c": 11.533}, "sites": [["Cu", "4a", 0, 0, 0], ["Sn", "4b", 0, 0, 0.5], ["As", "8d", 0.2076, 0.25, 0.125]], "relaxed_in": "r²SCAN", "starting_structure": "a calculated one from the Alexandria database"}, "ground_state": {"method": "r²SCAN", "program": "dft", "energy_above_hull_meV_per_atom": 41, "magnetic_order": "none"}, "notes_on_the_results": {"notes": ["The free electrons' plasma energy is 4.20 eV (4.1 across c and 4.3 along c). The mean ε₁ first rises through zero at 1.61 eV, but with an ε₂ of 6.9 that is too damped to count as a plasmon. The lowest zero that is sharp, or has little loss, is the plasmon at 15.48 eV.", "Up to 8 eV, the mean ε₂ of the transitions between bands has local peaks of 23 at 1.0 eV and 14 at 3.7 eV. It is already over 1 at 0.3 eV, the lowest energy that is looked at, so no onset is given. A clear window, in which it stays under 1 just above the plasmon, is looked for only where the plasmon lies under 5 eV.", "At 633 nm, depending on the polarisation, it reflects 32% across c and 26% along c, a contrast of 6 points.", "Between 0.5 and 5 eV, a small sphere of it in water absorbs with its most prominent peak at 1.52 eV, where its cross-section for each volume is 21 μm² per μm³ and ε is −3.6 + 7.3i for the polarisation that absorbs most. By 5 eV that cross-section has risen further, to 53. The sphere's plasmon needs ε₁ near −3.5 and a small ε₂.", "From 4.42 eV to 4.76 eV, ε₁ is negative for one polarisation and positive for another, and that is the widest of several such stretches. But to count as hyperbolic it has to be larger in size than ε₂ in both, and no such range is 0.05 eV wide. Within that stretch it comes nearest at 4.59 eV, where ε is −1.7 + 12i across c and 1.6 + 11i along c."]}, "run_times": {"this_property": ["r²SCAN single point with independent-particle optics (8 atoms, 392 k-points, 196-point k-mesh for the optics, 118 bands, k·p interpolation between the k-points): 67 s on 4 vCPUs (AMD EPYC)."]}}